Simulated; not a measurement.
{"formula": "MgCo2", "space_group": "P6_3/mmc", "property": "pair of antisites", "of": {"defect": "Co and Mg on each other's sites", "charge": 0}, "method": {"name": "r²SCAN supercell, relaxed in a fixed cell", "program": "dft", "known_error": "It wasn't checked against measurement; in our tests larger cells changed it by up to 0.52 eV, and may change it by more where the two atoms aren't neighbours or leave their sites."}, "notes": ["Two nearby atoms of unlike elements, from among Co and Mg, were exchanged in a ferromagnetic supercell of 96 atoms that repeats every 9.6 Å, and all atoms were relaxed in the fixed cell.", "An element's sites are numbered in the order in which the structure lists them.", "The remaining notes are on the crystal's structure and ground state.", "r²SCAN puts the magnetic metals Cr, Fe and Co too low in energy beside many of their compounds, so one that has been made can seem unstable, most of all where that element is among its competing phases.", "r²SCAN can give a metal moments that are too large, or that the real one lacks, and can choose the wrong order."], "structure": {"cell": {"a": 4.82, "c": 7.868}, "sites": [["Mg", "4f", "1/3", "2/3", 0.0621], ["Co", "2a", 0, 0, 0], ["Co", "6h", 0.8305, 0.661, 0.25]], "relaxed_in": "r²SCAN", "starting_structure": "a calculated one from the Materials Project"}, "values": {"energy_to_exchange_two_nearby_atoms_eV": 1.18}, "ground_state": {"method": "r²SCAN", "program": "dft", "energy_above_hull_meV_per_atom": 24, "magnetic_order": "ferromagnetic"}, "notes_on_the_results": {"notes": ["The cheapest pair is Co1–Mg (2.83 Å), whose exchange takes 1.18 eV.", "The mean distance to the atoms that were nearest to each site goes from 2.42 to 2.52 Å with Mg on Co1's site (6 Co) and from 2.85 to 2.84 Å with Co on Mg's site (5 Mg and 11 Co, which end at 2.63 to 3.07 Å).", "The exchanged atoms' moments: Co +2.0 μB, against +1.9 on its own site. Each is counted in a sphere whose size follows the atom's shortest bond, so part of a change can come from that.", "The swap is set against the supercell relaxed without it, which lies 0.04 eV under the undistorted crystal. A learned potential (PET-OMat) gave DFT its first guesses, and found no other low minimum by pushing the atoms around this pair, leaving aside any in which it goes back. Also relaxed: Co2–Mg (2.81 Å), 0.11 eV higher; Co2–Mg (2.83 Å), 0.13 eV higher.", "The remaining notes are on the crystal's structure and ground state.", "Another structure of this formula, in space group P6_3/mmc too but with its atoms arranged differently, lies 5 meV per atom below the crystal."]}, "run_times": {"this_property": ["The learned potential PET-OMat, relaxations of a supercell with an antisite pair (96 atoms, 3 defect positions): 52 s on 16 vCPUs (AMD EPYC).", "r²SCAN relaxation in a fixed cell, 4 runs (96 atoms, 18 k-points, spin-polarised): from 18 min (13 steps) to 37 min (8 steps) on 16 vCPUs (Intel Xeon), summing to 1.9 h.", "r²SCAN single point, 6 runs (spin-polarised): from 21 s (12 atoms, 1,152 k-points) to 76 min (96 atoms, 144 k-points) on 16 vCPUs (Intel Xeon), summing to 2.4 h.", "r²SCAN single point (12 atoms, 144 k-points, spin-polarised): 14 s on 4 vCPUs (Intel Xeon).", "r²SCAN single point, 2 runs (96 atoms, 144 k-points, spin-polarised): 17 to 47 min each on 32 vCPUs.", "Together these used 104 vCPU-hours.", "Its runs, timed or not, include those on the perfect crystal."]}}